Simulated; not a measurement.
{"formula": "Li4CuOsO6", "space_group": "C2", "property": "magnetic ground state among collinear orders", "method": {"name": "r²SCAN+U (U = 3 eV on Cu)", "program": "dft", "known_error": "It can choose the wrong order, or give one to a crystal that really has none, and on three antiferromagnets of divalent Cu in our tests, r²SCAN with a U made the strongest coupling 1.3 to 1.9 times the measured one. Its competing phases and elements may have used any of our builds. Put on one zero, their energies agreed within 0.13 meV per atom in nine of ten, but about one magnetic run in fifty ended in another state."}, "notes": ["The moments are spins alone, and a site's is that within a sphere whose radius is about 0.4 of its atom's shortest bond. That holds only a third to three quarters of a 4d or 5d ion's spin.", "A label such as O3 counts that element's sites, in the structure's order.", "The values with spin–orbit coupling rest on a further run, with no atom moved and the spins started along c. All the others leave it out.", "The magnetic orders were compared without spin–orbit coupling, which is strong on Os, and can change which is lowest."], "caution": "Some of these results are doubtful; see the notes after them.", "values": {"magnetic_order": "antiferromagnetic", "kind_of_order_is_decided_in_this_method": true, "net_moment_μB_per_formula_unit": 0.0, "site_moments_μB": {"Cu": [0.64, -0.64], "Os": [0.84, -0.84], "O3": [0.08, -0.08]}, "with_spin_orbit": {"sizes_of_spin_moments_μB": {"Cu": 0.64, "Os": 0.79}}, "without_it_on_the_same_k_points": {"sizes_of_spin_moments_μB": {"Cu": 0.64, "Os": 0.84}}, "list_of_orders": [{"order": "the ground state's order (spins opposed in all of the Cu–Os pairs at 2.94 Å, all at 2.98 Å, none at 4.97 Å and all of the Cu–Cu pairs at 5.18 Å)", "energy_meV_per_magnetic_atom": -1.7}, {"order": "Cu opposed to Os (spins opposed in all of the Cu–Os pairs at 2.94 Å, all at 2.98 Å, all at 4.97 Å and none of the Cu–Cu pairs at 5.18 Å)", "energy_meV_per_magnetic_atom": 0}, {"order": "spins opposed in none of the Cu–Os pairs at 2.94 Å, all at 2.98 Å, all at 4.97 Å and none of the Cu–Cu pairs at 5.18 Å", "energy_meV_per_magnetic_atom": 6.9}]}, "structure": {"cell": {"a": 5.308, "b": 8.613, "c": 5.177, "beta": 113.66}, "sites": [["Li", "2a", 0, 0, 0], ["Li", "2a", 0, 0.3227, 0], ["Li", "2a", 0, 0.6609, 0], ["Li", "2b", 0, 0.1517, 0.5], ["Cu", "2b", 0, 0.8272, 0.5], ["Os", "2b", 0, 0.4855, 0.5], ["O", "4c", 0.2338, 0.4873, 0.2844], ["O", "4c", 0.2254, 0.6519, 0.7338], ["O", "4c", 0.2267, 0.3388, 0.7525]], "relaxed_in": "r²SCAN+U (U = 3 eV on Cu)", "starting_structure": "a calculated one from the Open Quantum Materials Database"}, "ground_state": {"method": "r²SCAN+U", "program": "dft", "energy_above_hull_meV_per_atom": 28}, "notes_on_the_results": {"notes": ["By their coarse meshes of k-points, the list's energies can be several meV off.", "Spins are opposed in all of the Cu–Os pairs at 2.94 Å and in all at 2.98 Å.", "This is the lowest state found from 13 collinear starts. The list's distances and energies, per Cu or Os atom, are from rougher runs with fewer k-points, on the structure relaxed from parallel spins. With the two compared states relaxed and with the full k-points, this state lies 1.8 meV per Cu or Os atom below the state that parallel spins led to. Some spins of a parallel start turned over by themselves, so there is no relaxed parallel state to compare with. The list leaves out further states, from +7.8 up.", "The electrons with a U may settle in several states, and this is the lowest that a search found in this cell.", "The crystal has moments on Os, which has no U, and in our tests on such compounds so narrow a gap in r²SCAN+U was typically a seventh of HSE06's."]}}